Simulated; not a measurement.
{"formula": "TlPuBr5", "space_group": "C2/c", "property": "relaxed structure and formation energy", "method": {"name": "r²SCAN+rVV10", "program": "dft", "known_error": "On compounds of Pa to Cm in our tests, with or without rVV10, it missed over 50 measured formation enthalpies by 0.07 to 0.08 eV per atom and 147 volumes by 2.2% on average."}, "notes": ["A learned potential took the relaxation's first steps, and DFT finished it. No distortion of lower symmetry was looked for, except any that an order of spins or orbitals brings, so the crystal may be unstable against one.", "The values with spin–orbit coupling rest on a further run, with no atom moved and the spins started along c. All the others leave it out. With Pa to Cm we haven't tested the coupling's effect on the formation energy against measurement, and it can differ much between functionals and between programs.", "The hull is built from a list of measured and predicted phases of these elements, in the same method. Most of those were relaxed by a learned potential and then loosely by DFT, which in a few left the potential's cell as it was.", "In our tests the cohesive energies of Th to Cm missed by up to 1 eV per atom.", "Without spin–orbit coupling, which lowers free atoms of Tl, Pb, Bi and Po, the cohesive energy is too high.", "The density takes Pu's mass number as 244.", "A label such as Br1 counts that element's sites, in the structure's order.", "Our list of phases has no other structure of this formula, so none was compared.", "A partly filled 5f shell has several states in r²SCAN, and a calculation can end in one that is up to 0.1 eV per atom above the lowest, with another gap and another ranking of the magnetic orders.", "The moments on plutonium are the spins alone, without the orbital moment, which opposes the spin and is usually as large or larger. The real moments on plutonium, and their order, may be quite different, or they may vanish. With five 5f electrons plutonium's real moment is about 1 μB at most, and with six it is zero, so a larger spin here doesn't mean a larger real moment.", "Plutonium has no stable isotope, so this crystal is radioactive.", "r²SCAN+rVV10 can choose the wrong magnetic order, or give one to a crystal that really has none."], "caution": "Some of these results are doubtful; see the notes after them.", "values": {"formation_energy_eV_per_atom": -1.368, "energy_above_hull_meV_per_atom": 63, "cohesive_energy_eV_per_atom": 3.29, "band_gap_eV": 0.65, "gap_is_direct": false, "least_direct_gap_eV": 0.68, "density_g_per_cm3": 5.9, "volume_Å3_per_atom": 34.1, "magnetic_order": "ferromagnetic", "kind_of_order_is_decided_in_this_method": true, "net_moment_μB_per_formula_unit": 4.0, "formation_energy_with_spin_orbit_eV_per_atom": -1.354, "band_gap_with_spin_orbit_eV": 0.65, "dimensions_of_bonding": 3, "is_polar": false, "nearest_neighbours_Å": {"Pu–Br": 2.69, "Tl–Br": 3.27}, "neighbours": {"Tl": "7 Br at 3.27 to 3.61 Å [3 more Br at 4.07 to 4.15 Å]", "Pu": "6 Br (2 at 2.69, 2 at 2.72 and 2 at 2.88 Å) [PuBr₆ octahedron, angles 85 to 95°]", "Br1": "2 Pu at 2.88 Å (168° apart) and 1 Tl at 3.43 Å", "Br2": "1 Pu at 2.72 Å and 2 Tl at 3.27 and 3.61 Å", "Br3": "1 Pu at 2.69 Å and 1 Tl at 3.53 Å"}, "lowest_mixture_of_other_formulas": [{"formula": "Tl2PuBr6", "space_group": "P2_1/c", "share_of_atoms": 0.643, "formation_energy_eV_per_atom": -1.346, "structure_is_from": "Alexandria"}, {"formula": "PuBr4", "space_group": "C2/c", "share_of_atoms": 0.357, "formation_energy_eV_per_atom": -1.583, "structure_is_by_analogy": true}], "energy_above_that_mixture_meV_per_atom": 63}, "structure": {"cell": {"a": 12.192, "b": 7.502, "c": 11.461, "beta": 114.38}, "sites": [["Tl", "4e", 0, 0.4962, 0.25], ["Pu", "4a", 0, 0, 0], ["Br", "4e", 0, 0.039, 0.25], ["Br", "8f", 0.1179, 0.3168, 1.0332], ["Br", "8f", 0.2059, 0.1819, 0.6241]], "relaxed_in": "r²SCAN+rVV10", "before_relaxation": {"source": "a calculated one from the Alexandria database", "space_group": "C2/c", "cell": {"a": 12.754, "b": 8.81, "c": 11.15, "beta": 113.96}, "sites": [["Tl", "4e", 0, 0.4712, 0.25], ["Pu", "4a", 0, 0, 0], ["Br", "4e", 0, 0.0756, 0.25], ["Br", "8f", 0.0801, 0.2899, 0.9999], ["Br", "8f", 0.2173, 0.1055, 0.6215]]}}, "notes_on_the_results": {"notes": ["The crystal's relaxation moved far from the starting structure.", "Through its 7 Br, Tl shares edges with 2 Tl and 2 Pu, and corners with 4 Pu. Through its 6 Br, Pu shares edges with 2 Tl, and corners with 4 Tl and 2 Pu (Pu–Br–Pu 168°).", "The formation energy is relative to hcp Tl, distorted δ-Pu (not its usual form, antiferromagnetic in r²SCAN+rVV10, unlike the real metal) and solid Br₂.", "The band gap is indirect, from Γ to the zone-boundary point k = (0.5, 0.5, 0). Both edges of the gap belong to the majority spin. The least direct gap within one spin lies at Γ. r²SCAN puts the filled 5f levels of plutonium too high and the empty ones too low, so the real gap may be much wider than r²SCAN's, as it was by 1.5 to 2 eV in our tests of three dioxides. Here k is in the reciprocal axes of the conventional cell.", "Spin–orbit coupling changes the gap by at most a third, and on average narrows the direct gaps by under a third of the least one, so the bands are taken not to be inverted by it."]}, "run_times": {"relaxation_and_ground_state": ["The learned potential PET-OMat, first guess at the structure, which DFT may not use (14 atoms): 7 s on 4 vCPUs (AMD EPYC).", "r²SCAN+rVV10 single point (14 atoms, 18 k-points, spin-polarised): 17 min on 4 vCPUs (Intel Xeon).", "r²SCAN+rVV10 single point, 19 runs (spin-polarised): from 57 s (14 atoms, 30 k-points, light settings) to 9.5 min (28 atoms, 24 k-points, light settings) on 16 vCPUs, summing to 57 min.", "r²SCAN+rVV10 relaxation, with its SCF unconverged, 2 runs (spin-polarised): 2.7 min (14 atoms, 45 k-points) and 9.1 min (28 atoms, 64 k-points) on 16 vCPUs.", "r²SCAN+rVV10 relaxation, 6 runs (spin-polarised): from 1.8 min (14 atoms, 48 k-points, 2 steps) to 40 min (14 atoms, 45 k-points, 17 steps) on 16 vCPUs, summing to 93 min.", "r²SCAN+rVV10 relaxation (28 atoms, 64 k-points, spin-polarised, 2 steps): 27 min on 32 vCPUs (Intel Xeon).", "r²SCAN+rVV10 single point with band energies, 3 runs (14 atoms, spin-polarised): from 2.0 min (30 k-points, bands at 15 k-points) to 4.5 min (128 k-points, bands at 102 k-points) on 16 vCPUs (Intel Xeon), summing to 10 min.", "r²SCAN+rVV10+SOC single point with band energies, 2 runs (14 atoms, 30 k-points): 4.7 min (bands at 15 k-points) and 8.3 min (with a search for the band edges over many further k-points) on 16 vCPUs.", "Together these used 65 vCPU-hours."]}}